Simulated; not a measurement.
{"fragment": "CH2CHC", "formula": "C3H3", "face": "Ti₅Si₃(0001)", "about": "Part of a network of reactions for the thermal atomic layer deposition of Ti5Si3 on itself. The slab was cut from the crystal at rev-vdW-DF2's lattice (a = 7.444, c = 5.105 Å), and is 7.7 Å thick, with its lowest 53% of atoms held and Si and Ti outermost. In rev-vdW-DF2 it had the lowest surface energy of 13 endings of 3 low-index faces that aren't polar, each in its smallest cell, at chemical potentials midway between those of the film's equilibria with its two neighbouring solids. It's a magnet in rev-vdW-DF2, with up to 0.3 μB on an atom, and the learned potentials that proposed its structures take no spin. In rev-vdW-DF2's tests of this slab with Cl, CO and an adatom, a finer k-mesh than the energies' moved an energy of adsorption by up to 0.005 eV (0.2%), and more held layers by 0.08 eV (3.8%), where the percentages are of those energies' mean size. The moments lie in the slab's held underside, and the calculated crystal has none. They vary by a few μB a cell with the method and the k-mesh, at little cost in energy. r²SCAN+rVV10 would make the clean slab a stronger magnet, and 10 meV an atom lower than without spin, but that state isn't used.", "method": "Plane-wave PAW DFT. rev-vdW-DF2 made the structures and vibrations, from starts that learned potentials proposed, and r²SCAN+rVV10, optB88-vdW and RPBE are single points on those structures. optB88-vdW is close kin to rev-vdW-DF2, so their agreement shows little, and RPBE has no dispersion, so it binds large fragments too weakly. A star marks what is adsorbed. Each fragment is alone in its cell on a clean face, where a film that grows is crowded and rough. Energies are electronic, with no zero-point energy unless they say so. The slab is Ti54Si36, with its lowest 48 atoms held, in a cell of 1.44 nm² by 25 Å, with a dipole correction. Its k-mesh is 2×2 shifted for structures and 3×3 shifted for energies, which are extrapolated from a Gaussian smearing of 0.2 eV. Each energy had a search for lower electronic states. rev-vdW-DF2's also tested for a magnet, and the other methods have spin only where it found one. Free molecules and solids were relaxed in rev-vdW-DF2 too, in cells and meshes of their own, and each method has one cutoff for them and the slab. Atoms count as bonded within 1.22 times the sum of their covalent radii plus 0.1 Å, and hollows of different stacking aren't told apart. Wavenumbers are with the slab held still, so by the reduced mass the stretch of a bond to one of its atoms is too low, by up to about half where that atom is much the lighter.", "search": "The learned potential PET-MAD relaxed 112 starts, which were made by docking it at random sites. It then tried 64 changes to the lowest. Another learned potential relaxed 144 more starts. DFT relaxed 5 of the proposed structures.", "known_errors": ["Against 9 binding energies of H, O and small molecules on Ru, Rh and Ir, derived from measurements, the mean absolute error was 0.33 eV (29% of the mean size) in rev-vdW-DF2, 0.49 (43%) in r²SCAN+rVV10, 0.33 (29%) in optB88-vdW and 0.29 (25%) in RPBE. In rev-vdW-DF2, all of them were too strong. RPBE's error is mostly that of NH₃ and two alkanes, which it binds too weakly or not at all. In rev-vdW-DF2, 7 differences between them of over 0.2 eV (0.61 on average) were 25% off, and 100% had the right sign. So rev-vdW-DF2 missed our pass mark (0.2 eV and 25%, with differences under 50% off and 85% right in sign). Trends between faces are barely tested. No measured case had a halogen, a precursor or a large ligand, or was on Mo or a compound.", "A random 75 early fragments were searched again, about three times as hard and from another seed. In rev-vdW-DF2 that found a state over 0.1 eV lower (3% of a mean formation energy) in 6 of them, by at most 0.8 eV. The larger ones among them had had about 50 to 65 starts on PET-MAD, where later ones have 112."], "first_starts_that_became_something_else_on_PET-MAD": {"cyclo[CCH2CH]*": 1}, "formation_energy_eV": {"reaction": "3 CH4(g) → CH2CHC* + 4.5 H2(g)", "rev-vdW-DF2": 2.04, "r²SCAN+rVV10": 2.37, "optB88-vdW": 2.06, "RPBE": 3.23, "range": "1.19 eV, 49% of their mean size (0.33 eV without RPBE)", "signs": "agree"}, "in_rev-vdW-DF2": {"bonded": "C to 1 Si and 3 Ti; C to 2 Ti; C to 1 Ti", "bonds_to_the_slab_Å": {"C1–Ti(s)": [2.0, 2.12, 2.53], "C1–Si(s)": [2.05], "C2–Ti(s)": [2.32, 2.41], "C4–Ti(s)": [2.3]}, "own_bonds_Å": {"C1–C2": 1.41, "C2–H3": 1.13, "C2–C4": 1.42, "C4–H5": 1.09, "C4–H6": 1.09}, "bader_charge_e": -1.64, "bader_charges_e": {"C1": -1.25, "C2": -0.21, "H3": -0.01, "C4": -0.24, "H5": 0.04, "H6": 0.03}, "work_function_eV": {"clean": 4.54, "with_it": 4.46}, "d_band_centre_of_the_bonded_atoms_when_clean_eV": 0.95, "moment_of_the_cell_μB": {"clean": 2.07, "with_it": 0.44}, "largest_move_of_a_slab_atom_Å": 0.39, "wavenumbers_cm-1": "159 211 267 323 414 465 544 607 731 825 985 1134 1218 1377 1419 2656 3033 3120", "poses_and_their_eV_above_it_on_the_structures_mesh": [["C to 1 Si and 3 Ti; C to 2 Ti; C to 1 Ti", 0.0], ["C to 3 Ti; C to 1 Ti (×2)", 0.05], ["C to 1 Si and 3 Ti; C to 1 Ti (×2)", 0.05], ["C to 1 Si and 2 Ti (×2); C to 1 Ti; H to 1 Ti", 0.08]], "structure_Å": "C1 0.00 0.00 0.88; C2 -0.80 -0.82 1.71; H3 -1.88 -0.56 1.93; C4 -0.33 -2.04 2.26; H5 0.71 -2.10 2.59; H6 -1.03 -2.70 2.77; Ti(s) -0.13 -2.37 -0.01; Ti(s) -1.84 0.04 -0.17; Ti(s) 1.68 0.09 -0.21; Si(s) -0.10 1.89 0.09"}, "doubts": ["Some of these results are doubtful; see the notes after them."], "notes_on_the_results": {"doubts": ["It has no spin in r²SCAN+rVV10, which would make the slab a stronger magnet. Its energy includes rev-vdW-DF2's change with spin less the clean slab's, of -0.01 eV.", "It had the program's warning on its electronic state: unconfirmed state."]}, "run_times": ["a search for a fragment's poses with the learned potential PET-MAD (96 atoms): 831 s on 16 vCPUs (Intel Xeon).", "relaxations with a learned potential, and not DFT (96 atoms): 23 s on one shared H100.", "rev-vdW-DF2 relaxation of a slab, 6 runs (90 to 96 atoms): 360 to 2,271 s each on 16 vCPUs (AMD EPYC, Intel Xeon).", "rev-vdW-DF2 single point on a slab, with a search for lower electronic states, 6 runs (90 to 96 atoms): 38 to 9,352 s each on 16 vCPUs (AMD EPYC, Intel Xeon).", "r²SCAN+rVV10 single point on a slab, with a search for lower electronic states, 2 runs (90 to 96 atoms): 334 to 440 s each on 16 vCPUs (Intel Xeon).", "optB88-vdW single point on a slab, with a search for lower electronic states, 2 runs (90 to 96 atoms): 889 to 1,278 s each on 16 vCPUs (AMD EPYC).", "RPBE single point on a slab, with a search for lower electronic states, 2 runs (90 to 96 atoms): 1,175 to 1,568 s each on 16 vCPUs (AMD EPYC, Intel Xeon).", "rev-vdW-DF2 force constants of an adsorbate by finite differences in the DFT code (96 atoms): 2,625 s on 16 vCPUs (Intel Xeon)."]}